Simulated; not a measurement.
{"formula": "Rb4Cd3F10", "space_group": "I4/mmm", "property": "orbital make-up of the electronic states", "method": {"name": "r²SCAN, with Löwdin's projections of the states", "program": "our DFT code", "known_error": "In our tests on 61 crystals, our DFT code and VASP agreed within 0.05 eV on a centre and 1 point on a share nine times in ten, but another choice of orbitals often changes a share by 10 to 60% of itself, and typically moves a centre by 0.1 eV, or by 0.3 for an early metal's d and 0.7 for a metal's p."}, "notes": ["Our DFT code projects the states on free atoms' orbitals, made orthogonal by Löwdin's method, and our own script averages over energy, so counts and shares are approximate.", "A shell's centre is the mean energy of the middle 80% of its filled states, over all its element's atoms, and its marks are the means around their 10% and 90% points. Its count includes its share of the bonds, so a formally empty shell has one too.", "What a shell has below the lowest energy that is counted, as in the 2s bands of N, O and F, is left out, so its count can be short.", "In our tests against measurement (in arXiv:1505.05245 and arXiv:2007.11150), r²SCAN put the d states of Zn and Cd 1.6 to 3.2 eV too high.", "Energies are from the valence-band top, and states are counted down to −12 eV, or −17 for Rb 4p and Cd 4d. A shell may have gaps between its marks, so its centre is a mean and needn't be a level. Weight in a distant band can pull a mark far out, and the centre too.", "The shares of the highest filled and the lowest empty state are means over any states that are degenerate with them. Those within 0.3 eV can differ, since a flatter band nearby can outweigh that state.", "These states are calculated without spin–orbit coupling, which would split Rb 4p.", "The remaining notes are on the crystal's structure and ground state.", "The gap of a halide in r²SCAN is typically 25 to 35% too narrow, by our tests."], "caution": "Some of these results are doubtful; see the notes after them.", "structure": {"cell": {"a": 4.416, "c": 31.458}, "sites": [["Rb", "4e", 0, 0, 0.2973], ["Rb", "4e", 0, 0, 0.4308], ["Cd", "2a", 0, 0, 0], ["Cd", "4e", 0, 0, 0.1407], ["F", "4c", 0, 0.5, 0], ["F", "4e", 0, 0, 0.0702], ["F", "4e", 0, 0, 0.2106], ["F", "8g", 0, 0.5, 0.1389]], "relaxed_in": "r²SCAN", "starting_structure": "a calculated one from the Alexandria database"}, "values": {"filled_shells": {"Rb 4p": {"electrons_per_atom": 6.0, "centre_eV": -8.16, "lower_mark_eV": -8.3, "upper_mark_eV": -8.0}, "Cd 4d": {"electrons_per_atom": 9.9, "centre_eV": -5.19, "lower_mark_eV": -6.0, "upper_mark_eV": -2.6}, "F 2p": {"electrons_per_atom": 5.8, "centre_eV": -1.9, "lower_mark_eV": -4.2, "upper_mark_eV": -1.0}}, "shares_within_0.3_eV_of_the_valence_band_top_percent": {"F 2p": 74, "Cd 4d": 25, "the rest": 1}, "shares_within_0.3_eV_of_the_conduction_band_bottom_percent": {"F 2p": 3, "the rest": 96}, "shares_of_the_highest_filled_state_percent": {"F 2p": 73, "Cd 4d": 27}, "shares_of_the_lowest_empty_state_percent": {"F 2p": 2, "the rest": 98}}, "ground_state": {"method": "r²SCAN", "program": "our DFT code", "energy_above_hull_meV_per_atom": 0, "magnetic_order": "none"}, "notes_on_the_results": {"notes": ["The highest energy at which Rb 4p holds most of the states is −7.99 eV, and the next band begins 1.55 eV above that.", "The rest of the states lies in shells that aren't named, such as most elements' outer s, or in no orbital, as between the atoms. At the conduction-band bottom it is so large that the named shells are a poor description. Most metals' empty p shells aren't projected on, so their neighbours' counts and shares take in part of that weight."]}, "run_times": {"this_property": ["Our DFT code, r²SCAN single point with density of states (17 atoms, 6×6×6 k-mesh, 13×13×13 k-mesh for the density of states): 20 s on 16 vCPUs (AMD EPYC)."]}}